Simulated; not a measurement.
{"formula": "Ag2GaAlSe4", "space_group": "I-4", "property": "point defect", "of": {"defect": "F on Se's site"}, "method": {"name": "r²SCAN+rVV10 supercell at one k-point, searched from several starting structures in PBEsol, corrected for its size, and set against HSE06's band edges", "program": "VASP 6.6.1, with our DFT code for the band edges and the permittivity, and pydefect 0.10.1 for the correction", "known_error": "Twenty donors' levels were 0.15 eV from measured ones on average, but the seven deeper than 0.1 eV were 0.4 off and the worst 1.4; formation energies were 0.5 eV off for Schottky and Frenkel pairs, nearly all in halides, and a like calculation of neutral oxygen vacancies was 0.8 eV off."}, "notes": ["Charges from +1 to −1 were calculated, in a supercell of 48 atoms whose images lie 10.9 Å apart. There, at one mean-value k-point, away from Γ, VASP relaxed eleven defect structures with PBEsol, and then, with r²SCAN+rVV10, the best at each charge that the defect held. A relaxation stops, often at its first step in the second functional, once it is predicted to gain under 4 meV more in the first or 8 meV in the second, and that gain is counted. One that runs out of steps may have up to 50 meV left. The size correction (after Kumagai and Oba) uses a static permittivity of 9.2 to 9.4 by axis.", "F₂ is taken as no richer than at 1000 K and 1 bar, and all else is at 0 K.", "Only the nearest neighbours are listed, so longer bonds may be left out.", "The remaining notes are on the crystal's structure and ground state.", "r²SCAN+rVV10 puts Cu's and Ag's filled d levels too high, so such a compound's gap is typically 0.6 to 1.1 eV too narrow, and can close."], "values": {"host_band_gap_eV": 1.88, "stable_charges": [1, -1], "transition_levels": [{"charges": "+1/-1", "above_valence_band_eV": 1.09, "below_conduction_band_eV": 0.79}], "formation_energy_with_fermi_level_at_valence_band_top_eV": {"+1": 1.18, "-1": 3.35}, "formation_energy_with_fermi_level_in_mid_gap_eV": 2.12, "growth_for_these_energies": {"favours_the_defect": "most", "chemical_potentials_from_elements_at_0_K_eV": {"F": -4.69, "Se": -0.65}, "in_equilibrium_with": ["elemental Ag", "solid AgAlSe₂ from the Materials Project", "solid AgGaSe₂ from the Materials Project", "solid AlF₃ from the Materials Project", "solid Ga₂Se₃ from the Materials Project"]}}, "structure": {"cell": {"a": 5.985, "c": 10.886}, "sites": [["Ag", "2a", 0, 0, 0], ["Ag", "2c", 0, 0.5, 0.25], ["Ga", "2b", 0, 0, 0.5], ["Al", "2d", 0, 0.5, 0.75], ["Se", "8g", 0.2163, 0.2509, 0.6259]], "relaxed_in": "r²SCAN+rVV10", "starting_structure": "a calculated one from the Open Quantum Materials Database"}, "ground_state": {"method": "r²SCAN+rVV10", "program": "our DFT code", "energy_above_hull_meV_per_atom": 1, "magnetic_order": "none"}, "notes_on_the_results": {"notes": ["Aligned by the mean electrostatic potential, HSE06's valence-band top lies 0.38 eV below r²SCAN+rVV10's, and its conduction-band bottom 0.22 eV above r²SCAN+rVV10's, whose gap is 1.28 eV with the supercell's settings. Unless it is said below, a deep level stays put while those edges move, so its depth changes by that edge's shift.", "The level (+1/−1) takes more than one electron at once (negative U), and there the charge 0 lies 0.23 eV higher with its electron self-trapped (and its self-interaction taken out).", "At a charge of +1, it has 1 Al at 1.76 Å and 1 Ga at 2.19 Å, where Se had 1 Al at 2.39 Å, 1 Ga at 2.41 Å and 2 Ag at 2.64 Å (of which 2 Ag are now 3.97 to 4.01 Å away), and lies 0.9 Å off the site, and 2 Ag atoms have moved 0.7 Å away from the defect's site. At a charge of −1, it has 1 Al at 1.68 Å and 2 Ag at 2.53 to 2.76 Å, where Se had 1 Al at 2.39 Å, 1 Ga at 2.41 Å and 2 Ag at 2.64 Å (of which 1 Ga is now 2.85 Å away), and lies 1.1 Å off the site, and one Ga atom has moved 0.8 Å towards the defect's site.", "These energies put the crystal 1 meV per atom above its competing phases of other formulas, which is within the functional's error, so it is taken as level with them, which narrows the chemical potentials' range or fixes them.", "The following capture's numbers are only for information, and aren't settled, since one of its two states is never stable. At a charge of 0 the defect can capture a hole from the valence-band top, which frees 1.32 eV. The atoms then move, by 14.9 amu^½ Å in mass-weighted distance, and give 0.76 eV to phonons, so the emission peaks at 0.56 eV. Of that relaxation, 0.06 eV is the correction for the cell's size, mostly for the ions' polarisation beyond it. The motion and its forces are only those within the cell. By the forces that set off that motion, the phonons' mean energy is 16 meV, and so the Huang–Rhys factor is 48. That makes the band 0.26 eV wide at half its height in the cold, and 0.47 eV at 300 K. The two states' parabolas cross 0.11 eV up, which is the classical barrier to capture without light. Any error in HSE06's gap passes into these energies. This capture is at the level (+1/0), 1.32 eV above the valence-band top and 0.56 eV below the conduction-band bottom. That isn't among the levels above, since the state at a charge of 0 misses being stable by 0.23 eV where it comes nearest. In that state the electron traps itself. 34% of its orbital is on one Ga, with 33% in all on three Se nearby. The Ga's bond to F, of 2.19 Å, lengthens by 0.64 Å, and its 3 bonds to Se, of 2.36 to 2.39 Å, lengthen by between 0.07 and 0.13 Å. The Ga moves 0.22 Å relative to those neighbours.", "With the Fermi level at the valence-band top, the formation energy is 2.50 eV at a charge of 0. By these runs that charge is never stable."]}, "run_times": {"this_property": ["Our DFT code, r²SCAN single point, 2 runs (8 atoms): 8 s (4×4×4 k-mesh) and 15 s (200 k-points) on 4 vCPUs (AMD EPYC).", "Our DFT code, r²SCAN single point with band energies, 3 runs (8 atoms): from 9 s (4×4×4 k-mesh, bands at 3 k-points) to 21 s (4×4×4 k-mesh, bands at 62 k-points) on 4 vCPUs (AMD EPYC), summing to 40 s.", "Our DFT code, HSE06 single point with band energies (8 atoms, 75 k-points, bands at 2 k-points): 57 s on 16 vCPUs (AMD EPYC).", "Our DFT code, r²SCAN DFPT Γ-point phonons, permittivity and Born charges with their ground state (8 atoms, 128 k-points, further k-points of its own for the field's response): 78 s on 16 vCPUs (AMD EPYC).", "pydefect, finite-size charge corrections, 13 runs: 2 s each on 4 vCPUs, summing to 26 s.", "Its runs, timed or not, include those on the perfect crystal, and any on an element, but not those behind its hull of competing phases."]}}